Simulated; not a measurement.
{"material": "amorphous SiO₂/largely crystalline HfO₂ with an oxide layer of 75% Mo and 25% Ba", "family": "dipole layers between amorphous silica and largely crystalline hafnia", "design": {"dopant": "Mo", "codopant": "Ba", "share": 25}, "added_cations_1e14_per_cm2": {"Ba": 1.81, "Mo": 5.44}, "method": "Learned potentials made this structure. NEP89 quenched the two films, and PET-MAD relaxed them, and then, with every mass set to 25 u, melted the middle of the stack at 5000 K, held it at 3200 K for 4.5 ps, cooled it to 1400 K in 9 ps and then to 100 K, and relaxed it. r²SCAN at 500 eV (PAW, Γ point, dipole correction) then relaxed it for up to 12 steps, towards 0.12 eV/Å. Atoms tagged 0 stayed where the potentials put them, and those tagged 2 moved as one body. The undoped stacks' and crystalline oxides' values were calculated beforehand in the DFT code, with the same PAW files. A threshold shift is the vacuum step of a blank, which is the same stack with a layer of HfO₂, less this stack's.", "check_against_measurements": "This method missed its check: for six elements, differences between mean shifts were 0.32 V off, where 0.25 was allowed and predicting no change gives 0.44. That supports a large change's direction, and not its size. The other quantities are unchecked. No measured shift was compared for Ba. No measured shift was compared for Mo.", "limits": "There is no silicon channel, gate metal or fixed charge, and the layer was put at the interface by hand. The potentials have no explicit long-range electrostatics. PET-MAD's energies favour large dipoles more than r²SCAN's do, so it probably exaggerates differences between layers. The slab's free faces can set its gap. The melt's height is fixed by an assumed volume for each oxide, which the added thickness mostly repeats.", "note": "This is one small glass. Its step scatters from glass to glass by 0.6 to 1.2 V, depending on the layer, so only the mean of many is a prediction. A state's shares are as the DFT code divides it among the atoms, and another division would give other shares.", "zero_of_the_shifts": "The blank only adds HfO₂ to HfO₂, which should shift nothing, yet its vacuum step lies 0.26 ± 0.05 V from that of the stack with no layer, for an unknown cause. So the zero of these shifts is unsure by about that much, and those from the blank were mostly more negative than the measured ones.", "threshold_shift_of_all_cells_V": {"mean": -0.727, "standard_error": 0.089, "cells": 125, "mean_from_the_stack_with_no_layer": -0.458}, "r2SCAN": {"vacuum_step_hafnia_less_silica_eV": -3.161, "slab_gap_eV": 0.961, "highest_filled_state_shares": {"Si": 0.06, "O": 0.93, "Hf": 0.0, "Mo": 0.0, "Ba": 0.02}, "lowest_empty_state_shares": {"Si": 0.0, "O": 0.4, "Hf": 0.04, "Mo": 0.55, "Ba": 0.0}, "threshold_shift_V": 1.229, "largest_force_left_eV_per_angstrom": 0.466, "dopants": {"Ba": {"effective_coordination_number": 5.83, "oxygen_bond_angstrom": 2.727, "share_of_its_oxygens_on_Si": 0.46, "share_of_its_oxygens_on_Hf": 0.15}, "Mo": {"effective_coordination_number": 3.63, "oxygen_bond_angstrom": 1.764, "share_of_its_oxygens_on_Si": 0.12, "share_of_its_oxygens_on_Hf": 0.42}}, "Si_O_Si_bridges": 45, "oxygens_on_one_Si": 6, "O_O_bonds": 0}, "structure_from_the_learned_potentials": {"cell_angstrom": [10.5, 10.5, 31.0], "elements": "Si O O O O Si Si O O O Si O Si O O Si Si O Si Si O O O O O O O Si O O Si O O O O O O O Si O Si Si O O Si O Si O O O O Si O O O O Si O O O Si O O Si O O Si O O Si Si Si O Hf Hf O O O O O O O O Hf O Hf O O O O O Hf O Hf O Hf O O O O O Hf Hf O O Hf Hf O O O O O Hf Hf O O O O Hf Hf O O O O Hf Hf O O O O Hf Hf O O Hf Hf O Hf Hf O O O Hf O O O O O O Mo Mo Mo O O O O O O Mo O O Ba O Mo O O O Ba Mo O O O", "tags": "0000010110110111001010101011001011000011011001010110110111100001101001002212221211111122212121211221211122121112221111221221121112222221122122111111111111111111111111111111", "positions_angstrom": [[2.89, 8.423, 6.011], [7.888, 6.806, 6.359], [8.286, 2.009, 7.338], [9.665, 8.575, 5.863], [4.387, 8.602, 5.436], [8.681, 10.018, 13.355], [6.776, 9.222, 8.893], [4.268, 3.454, 10.175], [0.32, 4.642, 12.978], [8.072, 8.752, 8.029], [1.055, 0.178, 12.709], [0.476, 5.279, 10.008], [1.938, 3.24, 7.078], [6.181, 1.942, 10.786], [8.57, 5.985, 13.225], [9.424, 5.599, 10.056], [1.843, 8.073, 8.552], [3.144, 2.26, 6.599], [8.186, 7.149, 12.148], [1.388, 6.0, 6.553], [7.749, 0.511, 12.458], [4.971, 0.527, 5.846], [1.99, 9.336, 12.542], [1.742, 9.541, 5.654], [8.79, 4.528, 11.113], [8.966, 5.626, 8.548], [8.948, 7.009, 10.73], [9.269, 4.603, 12.66], [0.643, 9.047, 8.011], [0.4, 2.81, 6.774], [10.337, 1.556, 10.408], [2.182, 4.626, 6.315], [3.961, 7.668, 11.663], [8.588, 3.336, 13.444], [7.006, 9.18, 5.601], [5.868, 2.868, 6.29], [1.496, 6.551, 8.084], [10.315, 5.756, 6.255], [2.359, 8.021, 11.702], [5.997, 8.255, 9.955], [8.16, 8.385, 6.434], [7.506, 1.058, 10.929], [7.378, 10.384, 9.83], [10.125, 0.452, 6.383], [8.85, 5.644, 6.924], [0.779, 2.783, 10.791], [0.329, 9.528, 6.473], [1.986, 8.201, 10.128], [4.987, 1.571, 8.35], [8.805, 1.948, 10.7], [1.576, 6.83, 12.423], [9.874, 1.693, 7.355], [0.3, 0.262, 11.232], [5.609, 9.5, 12.355], [2.157, 7.042, 5.576], [6.557, 7.082, 12.146], [5.48, 8.099, 11.474], [2.428, 4.628, 11.333], [8.69, 8.538, 12.74], [5.635, 9.435, 7.766], [4.702, 1.822, 6.757], [6.578, 3.609, 8.652], [3.113, 8.473, 7.628], [1.846, 5.256, 12.763], [5.655, 10.408, 16.728], [1.97, 3.516, 8.663], [1.532, 4.048, 10.124], [10.328, 1.296, 8.84], [8.047, 4.34, 6.46], [5.439, 2.714, 9.484], [7.188, 3.207, 7.182], [5.518, 9.542, 6.152], [3.504, 2.035, 23.737], [0.003, 0.564, 25.13], [1.584, 7.502, 20.069], [6.999, 2.034, 23.741], [5.248, 4.522, 25.506], [5.254, 6.963, 25.557], [7.045, 8.611, 20.012], [5.255, 9.771, 25.503], [10.322, 10.25, 17.212], [8.78, 8.702, 21.878], [10.444, 3.456, 20.025], [3.564, 9.906, 21.411], [7.21, 2.117, 15.577], [0.013, 4.849, 21.428], [0.0, 4.562, 23.549], [10.498, 7.286, 23.744], [0.008, 9.813, 23.545], [10.425, 8.714, 19.944], [1.756, 9.768, 25.5], [5.351, 7.432, 20.132], [3.501, 4.563, 23.551], [3.574, 4.618, 21.436], [0.001, 2.037, 23.743], [7.001, 4.838, 21.489], [1.706, 8.697, 21.878], [3.502, 7.283, 23.747], [8.749, 4.522, 25.505], [8.676, 3.456, 21.863], [7.006, 7.282, 23.738], [1.583, 2.244, 20.129], [8.761, 7.415, 20.107], [2.019, 5.897, 21.252], [1.756, 1.71, 25.553], [3.504, 0.564, 25.128], [5.317, 2.018, 20.173], [8.747, 6.966, 25.564], [7.642, 9.835, 14.652], [3.044, 9.595, 17.035], [4.245, 0.328, 19.391], [3.508, 9.808, 23.546], [7.002, 5.816, 25.133], [8.75, 3.152, 24.032], [5.337, 3.372, 21.85], [3.476, 8.342, 20.042], [5.206, 5.94, 21.618], [5.241, 3.042, 18.171], [7.0, 0.566, 25.132], [8.751, 8.402, 24.029], [10.463, 6.191, 19.906], [1.749, 4.518, 25.505], [8.755, 9.775, 25.497], [5.288, 8.65, 21.858], [8.726, 2.139, 20.218], [1.751, 8.399, 24.029], [0.22, 4.793, 17.401], [8.774, 0.725, 21.723], [8.941, 7.156, 18.048], [5.249, 1.715, 25.559], [5.25, 3.154, 24.031], [5.254, 8.4, 24.03], [1.745, 6.961, 25.559], [7.002, 9.812, 23.548], [10.497, 5.814, 25.135], [7.043, 10.055, 21.464], [1.703, 3.465, 21.905], [1.752, 3.152, 24.029], [3.498, 5.814, 25.136], [10.158, 2.18, 15.763], [8.749, 1.715, 25.559], [7.003, 4.56, 23.55], [10.491, 10.067, 21.427], [5.192, 0.672, 21.708], [1.905, 1.396, 13.159], [1.611, 7.242, 18.066], [6.91, 6.026, 19.635], [5.227, 8.044, 18.129], [6.948, 3.558, 19.84], [4.525, 9.71, 17.824], [5.767, 9.912, 14.164], [8.575, 3.046, 15.267], [1.93, 0.659, 21.32], [10.396, 0.94, 19.831], [10.303, 6.956, 15.734], [8.35, 4.585, 15.982], [2.864, 4.825, 13.859], [4.803, 0.79, 14.352], [10.429, 1.408, 17.45], [5.111, 8.515, 14.889], [8.904, 2.107, 18.107], [3.906, 2.82, 12.695], [1.548, 1.924, 18.075], [5.795, 4.685, 18.471], [6.025, 5.38, 16.941], [7.04, 0.959, 19.926], [8.675, 5.992, 21.601], [7.586, 7.241, 15.808], [0.081, 6.486, 17.367], [4.384, 5.471, 19.294], [10.181, 10.45, 13.683], [3.461, 3.035, 20.111]]}, "structure_after_r2SCAN": {"cell_angstrom": [10.5, 10.5, 31.0], "elements": "Si O O O O Si Si O O O Si O Si O O Si Si O Si Si O O O O O O O Si O O Si O O O O O O O Si O Si Si O O Si O Si O O O O Si O O O O Si O O O Si O O Si O O Si O O Si Si Si O Hf Hf O O O O O O O O Hf O Hf O O O O O Hf O Hf O Hf O O O O O Hf Hf O O Hf Hf O O O O O Hf Hf O O O O Hf Hf O O O O Hf Hf O O O O Hf Hf O O Hf Hf O Hf Hf O O O Hf O O O O O O Mo Mo Mo O O O O O O Mo O O Ba O Mo O O O Ba Mo O O O", "tags": "0000010110110111001010101011001011000011011001010110110111100001101001002212221211111122212121211221211122121112221111221221121112222221122122111111111111111111111111111111", "positions_angstrom": [[2.89, 8.423, 6.011], [7.888, 6.806, 6.359], [8.286, 2.009, 7.338], [9.665, 8.575, 5.863], [4.387, 8.602, 5.436], [8.956, 10.001, 13.371], [6.776, 9.222, 8.893], [4.343, 3.442, 10.221], [0.328, 4.624, 13.004], [8.072, 8.752, 8.029], [1.318, 0.202, 12.61], [0.494, 5.297, 10.035], [1.938, 3.24, 7.078], [6.292, 1.933, 10.784], [8.573, 5.958, 13.194], [9.433, 5.592, 10.053], [1.843, 8.073, 8.552], [3.144, 2.26, 6.599], [8.315, 7.226, 12.212], [1.388, 6.0, 6.553], [7.732, 0.254, 12.471], [4.971, 0.527, 5.846], [2.107, 9.272, 12.564], [1.742, 9.541, 5.654], [8.82, 4.473, 11.095], [8.966, 5.626, 8.548], [8.936, 6.991, 10.742], [9.281, 4.584, 12.645], [0.643, 9.047, 8.011], [0.4, 2.81, 6.774], [10.447, 1.51, 10.405], [2.182, 4.626, 6.315], [4.037, 7.592, 11.684], [8.628, 3.35, 13.535], [7.006, 9.18, 5.601], [5.868, 2.868, 6.29], [1.496, 6.551, 8.084], [10.315, 5.756, 6.255], [2.431, 7.963, 11.695], [6.01, 8.271, 9.974], [8.16, 8.385, 6.434], [7.56, 0.982, 10.946], [7.427, 10.373, 9.81], [10.125, 0.452, 6.383], [8.85, 5.644, 6.924], [0.769, 2.808, 10.792], [0.329, 9.528, 6.473], [2.045, 8.174, 10.13], [4.987, 1.571, 8.35], [8.939, 1.757, 10.919], [1.616, 6.793, 12.417], [9.874, 1.693, 7.355], [0.609, 0.244, 11.118], [5.405, 9.674, 12.267], [2.157, 7.042, 5.576], [6.703, 7.451, 12.304], [5.495, 8.207, 11.495], [2.454, 4.589, 11.356], [9.097, 8.499, 12.818], [5.635, 9.435, 7.766], [4.702, 1.822, 6.757], [6.578, 3.609, 8.652], [3.113, 8.473, 7.628], [1.867, 5.223, 12.779], [5.849, 10.535, 17.419], [1.97, 3.516, 8.663], [1.546, 4.054, 10.13], [10.328, 1.296, 8.84], [8.047, 4.34, 6.46], [5.478, 2.691, 9.487], [7.188, 3.207, 7.182], [5.518, 9.542, 6.152], [3.82, 1.952, 24.296], [0.319, 0.481, 25.689], [1.888, 7.424, 20.586], [7.316, 1.951, 24.3], [5.565, 4.439, 26.065], [5.571, 6.88, 26.116], [7.355, 8.555, 20.588], [5.572, 9.688, 26.062], [10.577, 10.555, 17.437], [9.102, 8.611, 22.447], [10.762, 3.411, 20.58], [3.87, 9.83, 21.96], [7.534, 2.497, 15.986], [0.337, 4.776, 21.984], [0.317, 4.479, 24.108], [10.814, 7.203, 24.303], [0.325, 9.73, 24.104], [10.746, 8.659, 20.498], [2.072, 9.686, 26.059], [5.667, 7.365, 20.642], [3.817, 4.48, 24.11], [3.895, 4.54, 21.982], [0.318, 1.954, 24.302], [7.323, 4.776, 22.054], [2.028, 8.6, 22.433], [3.818, 7.2, 24.306], [9.066, 4.439, 26.064], [8.996, 3.364, 22.43], [7.322, 7.199, 24.297], [1.876, 2.168, 20.646], [9.068, 7.348, 20.692], [2.346, 5.808, 21.765], [2.072, 1.627, 26.112], [3.82, 0.481, 25.687], [5.615, 1.955, 20.716], [9.064, 6.883, 26.123], [8.004, 9.9, 14.708], [3.303, 9.561, 17.567], [4.469, 0.297, 19.987], [3.824, 9.725, 24.105], [7.318, 5.733, 25.692], [9.066, 3.069, 24.591], [5.655, 3.285, 22.409], [3.783, 8.285, 20.547], [5.513, 5.856, 22.158], [5.588, 2.999, 18.73], [7.317, 0.483, 25.691], [9.067, 8.319, 24.588], [10.755, 6.135, 20.485], [2.065, 4.435, 26.064], [9.072, 9.692, 26.056], [5.583, 8.556, 22.408], [9.053, 2.055, 20.786], [2.067, 8.316, 24.588], [0.326, 4.791, 17.847], [9.059, 0.632, 22.303], [9.2, 7.173, 18.606], [5.566, 1.632, 26.118], [5.567, 3.071, 24.59], [5.571, 8.317, 24.589], [2.062, 6.878, 26.118], [7.318, 9.729, 24.107], [10.813, 5.731, 25.694], [7.341, 9.996, 22.025], [2.013, 3.374, 22.46], [2.069, 3.069, 24.588], [3.815, 5.731, 25.695], [10.43, 2.509, 16.041], [9.066, 1.632, 26.118], [7.319, 4.477, 24.109], [10.817, 9.994, 21.994], [5.505, 0.595, 22.259], [2.249, 1.363, 13.05], [1.86, 7.152, 18.6], [7.267, 5.977, 20.23], [5.581, 8.043, 18.655], [7.287, 3.505, 20.406], [4.76, 9.69, 18.404], [6.168, 10.054, 13.94], [8.852, 3.325, 15.381], [2.264, 0.582, 21.872], [10.72, 0.892, 20.502], [10.542, 7.063, 16.271], [8.689, 4.928, 15.914], [2.859, 4.818, 13.904], [5.482, 1.024, 14.417], [10.682, 1.71, 17.706], [5.603, 8.806, 14.972], [9.26, 2.174, 18.659], [4.132, 2.939, 12.732], [1.736, 2.056, 18.568], [6.193, 4.62, 19.021], [6.574, 5.304, 17.522], [7.349, 0.906, 20.485], [8.996, 5.909, 22.198], [7.738, 7.572, 16.344], [0.292, 6.498, 17.869], [4.755, 5.436, 19.784], [10.393, 10.649, 13.559], [3.768, 2.978, 20.659]]}, "run_times": ["melt and quench of 2 cells with the learned potential PET-MAD, 64 runs (172 atoms): 2,215 to 5,011 s each on 4 vCPUs (AMD EPYC, Intel Xeon).", "r²SCAN relaxation, 128 runs (172 atoms): 112 to 2,247 s each on 16 vCPUs (AMD EPYC, Intel Xeon).", "HSE06 single point, 4 runs (172 atoms): 556 to 752 s each on 16 vCPUs (AMD EPYC, Intel Xeon)."]}